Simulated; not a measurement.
{"formula": "TaVIr2", "space_group": "P4/mmm", "property": "orbital make-up of the electronic states", "method": {"name": "r²SCAN, with Löwdin's projections of the states", "program": "our DFT code", "known_error": "In our tests on 61 crystals, our DFT code and VASP agreed within 0.05 eV on a centre and 1 point on a share nine times in ten, but another choice of orbitals often changes a share by 10 to 60% of itself, and typically moves a centre by 0.1 eV, or by 0.3 for an early metal's d and 0.7 for a metal's p."}, "notes": ["Our DFT code projects the states on free atoms' orbitals, made orthogonal by Löwdin's method, and our own script averages over energy, so counts and shares are approximate.", "A shell's centre is the mean energy of the middle 80% of its filled states, over all its element's atoms, and its marks are the means around their 10% and 90% points. Its count includes its share of the bonds, so a formally empty shell has one too.", "Energies are from the Fermi level, and states are counted down to −12 eV, or −17 for Ta 5d and V 3d. A shell may have gaps between its marks, so its centre is a mean and needn't be a level. Weight in a distant band can pull a mark far out, and the centre too.", "Densities of states are of both spins, and are converged to about 5%, except beside narrow peaks and in dips. Those at the Fermi level are averaged over about 0.1 eV, so beside a steep edge they take in its tail.", "The rest of the states lies in shells that aren't named, such as most elements' outer s, or in no orbital, as between the atoms. Most metals' empty p shells aren't projected on, so their neighbours' counts and shares take in part of that weight.", "These states are calculated without spin–orbit coupling, which would split Ir 5d and Ta 5d.", "The remaining notes are on the crystal's structure and ground state.", "r²SCAN can give a metal moments that are too large, or that the real one lacks, and can choose the wrong order."], "caution": "The crystal's structure or ground state is in some doubt; see the notes after the results.", "values": {"filled_shells": {"Ta 5d": {"electrons_per_atom": 4.0, "centre_eV": -2.93, "lower_mark_eV": -5.9, "upper_mark_eV": -0.6}, "V 3d": {"electrons_per_atom": 3.8, "centre_eV": -2.52, "lower_mark_eV": -5.4, "upper_mark_eV": -0.4}, "Ir 5d": {"electrons_per_atom": 7.9, "centre_eV": -3.61, "lower_mark_eV": -5.7, "upper_mark_eV": -1.4}}, "states_at_the_fermi_level_per_eV_per_atom": 0.49, "mean_states_per_eV_per_atom_in_ranges_from_the_fermi_level": {"−1.5 to 0 eV": 0.84, "−0.3 to 0 eV": 0.59, "0 to 0.3 eV": 0.53, "0 to 1.5 eV": 0.91}, "shares_at_the_fermi_level_percent": {"V 3d": 38, "Ir 5d": 25, "Ta 5d": 25, "the rest": 13}, "states_at_the_fermi_level_per_eV_per_atom_of_its_element": {"Ta 5d": 0.48, "V 3d": 0.73, "Ir 5d": 0.24}}, "structure": {"cell": {"a": 2.828, "c": 7.383}, "sites": [["Ta", "1a", 0, 0, 0], ["V", "1b", 0, 0, 0.5], ["Ir", "2h", 0.5, 0.5, 0.271]], "relaxed_in": "r²SCAN", "starting_structure": "a calculated one from the Alexandria database"}, "ground_state": {"method": "r²SCAN", "program": "our DFT code", "energy_above_hull_meV_per_atom": 36, "magnetic_order": "antiferromagnetic"}, "notes_on_the_results": {"notes": ["Within 1.5 eV of the Fermi level the density of states, per eV and atom and averaged over about 0.1 eV, is highest (1.64) at +1.45 eV. Within 1.5 eV of the Fermi level it is lowest (0.48) at +0.05 eV.", "The remaining notes are on the crystal's structure and ground state.", "In its magnetic order, a distortion shifts atoms by up to 0.04 Å, which is averaged out in the structure that is given."]}, "run_times": {"this_property": ["Our DFT code, r²SCAN single point with density of states (16 atoms, 260 k-points, 1,242-point k-mesh for the density of states, spin-polarised): 81 s on 16 vCPUs (AMD EPYC)."]}}